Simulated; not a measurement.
{"formula": "C32H36AsClNO4Rh", "space_group": "P1", "property": "band gap", "method": {"name": "HSE06, without phonons or spin–orbit coupling, but for the values that name the coupling", "program": "dft", "known_error": "In our tests on crystals of molecules or rare-gas atoms, HSE06's gap was 2 to 4.6 eV narrower than our G₀W₀'s and 3.8 narrower than one measured band gap, though 0.3 above one edge of absorption."}, "notes": ["If this gap lies between the filled and the empty d levels of Rh, excitations within that shell can absorb light far below it.", "Coordinates of k are in the reciprocal axes of the conventional cell."], "caution": "The crystal's structure or ground state is in some doubt; see the notes after the results.", "structure": {"cell": {"a": 8.156, "b": 9.393, "c": 10.689, "alpha": 87.83, "beta": 70.53, "gamma": 68.84}, "sites": [["N", "1a", 0.0339, 0.0022, -0.0069], ["H", "1a", 0.0325, 0.6257, 0.8218], ["H", "1a", -0.0116, 0.2123, 0.4739], ["H", "1a", 0.0803, 0.4657, 0.2322], ["H", "1a", 0.0745, 0.1914, 0.2377], ["H", "1a", 0.1057, 0.8925, 0.0076], ["H", "1a", 0.0579, 0.7374, 0.448], ["H", "1a", 0.2218, 0.0012, 0.1703], ["H", "1a", 0.1482, 0.1637, 0.6397], ["H", "1a", 0.2185, 0.6905, 0.6151], ["H", "1a", 0.1762, 0.4873, 0.5127], ["H", "1a", 0.263, 0.906, 0.7101], ["H", "1a", 0.438, 0.3727, 0.9967], ["H", "1a", 0.3084, 0.4187, 0.8862], ["H", "1a", 0.3447, 0.4298, 0.2681], ["H", "1a", 0.3296, 0.3454, 0.6688], ["H", "1a", 0.3991, 0.799, 0.243], ["H", "1a", 0.5034, 0.2402, 0.8572], ["H", "1a", 0.4592, 0.5911, 0.7848], ["H", "1a", 0.4712, 0.8437, 0.8247], ["H", "1a", 0.559, 0.8429, 0.1064], ["H", "1a", 0.5206, 0.6284, 0.4183], ["H", "1a", 0.5616, 0.9828, 0.2856], ["H", "1a", 0.6031, 0.5434, 0.2285], ["H", "1a", 0.6179, 0.984, 0.9098], ["H", "1a", 0.6545, 0.2248, 0.1818], ["H", "1a", 0.6666, 0.5799, 0.0611], ["H", "1a", 0.5751, 0.6575, 0.5575], ["H", "1a", 0.6291, 0.8786, 0.4791], ["H", "1a", 0.6453, 0.148, 0.5839], ["H", "1a", 0.7372, 0.3525, 0.7629], ["H", "1a", 0.7912, 0.959, 0.7509], ["H", "1a", 0.7873, 0.405, 0.4012], ["H", "1a", 0.9275, 0.2281, 0.067], ["H", "1a", 0.8924, 0.506, 0.4631], ["H", "1a", 0.9706, 0.5513, 0.0536], ["H", "1a", 1.02, 0.371, 0.784], ["Rh", "1a", 0.898, 0.7635, 0.2407], ["C", "1a", 0.0548, 0.1263, 0.0526], ["C", "1a", 0.0136, 0.9769, 0.4504], ["C", "1a", 0.0841, 0.0897, 0.1856], ["C", "1a", 0.0382, 0.0976, 0.5042], ["C", "1a", 0.0774, 0.8305, 0.4912], ["C", "1a", 0.2103, 0.1714, 0.9552], ["C", "1a", 0.1275, 0.0711, 0.5979], ["C", "1a", 0.1672, 0.8047, 0.5846], ["C", "1a", 0.193, 0.9246, 0.6374], ["C", "1a", 0.3877, 0.3262, 0.9323], ["C", "1a", 0.3162, 0.4007, 0.4742], ["C", "1a", 0.4092, 0.3667, 0.3374], ["C", "1a", 0.402, 0.322, 0.5622], ["C", "1a", 0.5471, 0.7836, 0.1972], ["C", "1a", 0.5869, 0.5976, 0.79], ["C", "1a", 0.5931, 0.7399, 0.8127], ["C", "1a", 0.5869, 0.2526, 0.2888], ["C", "1a", 0.6054, 0.8589, 0.2878], ["C", "1a", 0.5804, 0.2091, 0.5141], ["C", "1a", 0.6662, 0.6121, 0.1584], ["C", "1a", 0.626, 0.6483, 0.4489], ["C", "1a", 0.6442, 0.7978, 0.4016], ["C", "1a", 0.6742, 0.1742, 0.3771], ["C", "1a", 0.7414, 0.4644, 0.7776], ["C", "1a", 0.7543, 0.7511, 0.8224], ["C", "1a", 0.7555, 0.9071, 0.845], ["C", "1a", 0.8128, 0.5125, 0.3969], ["C", "1a", 0.8653, 0.5738, 0.1526], ["C", "1a", 0.8968, 0.0276, 0.9416], ["C", "1a", 0.9016, 0.475, 0.7892], ["C", "1a", 0.9089, 0.6174, 0.8105], ["C", "1a", 0.9302, 0.5262, 0.2581], ["As", "1a", 0.911, 0.0021, 0.3081], ["O", "1a", 0.2628, 0.2581, 0.0176], ["O", "1a", 0.2722, 0.1378, 0.836], ["O", "1a", 0.7897, 0.1532, 0.9302], ["O", "1a", 0.8922, 0.8931, 0.9057], ["Cl", "1a", 0.2201, 0.6847, 0.1085]], "relaxed_in": "r²SCAN+rVV10", "starting_structure": "a measured one from the Crystallography Open Database"}, "values": {"band_gap_eV": 4.05, "gap_type": "direct", "valence_top_at": "zone-boundary point k = (0, 0.5, −0.5)", "conduction_bottom_at": "zone-boundary point k = (0, 0.5, −0.5)", "least_direct_gap_eV": 4.05, "band_gap_with_spin_orbit_eV": 4.03}, "ground_state": {"method": "r²SCAN+rVV10", "program": "dft", "energy_above_hull_meV_per_atom": 195, "band_gap_eV": 2.92, "magnetic_order": "none"}, "notes_on_the_results": {"notes": ["The valence bands are as high at the zone-boundary point k = (0, 0, 0.5), to within 0.01 eV.", "The gap with spin–orbit coupling is HSE06's, less the 0.02 eV that the coupling takes from the gap in r²SCAN on this structure.", "The remaining notes are on the crystal's structure and ground state.", "The crystal's relaxation moved far from the starting structure.", "Its volume ends 8% smaller than in the measured structure from which it began. The calculation leaves out thermal and zero-point expansion."]}, "run_times": {"this_property": ["HSE06 single point with band energies (76 atoms, 12 k-points, bands at 6 k-points): 38 s on 32 vCPUs (AMD EPYC).", "r²SCAN single point, 2 runs (76 atoms): 18 s (18 k-points) and 67 s (60 k-points) on 16 vCPUs (Intel Xeon).", "r²SCAN single point with band energies, 2 runs (76 atoms, 18 k-points): 37 s (bands at 70 k-points) and 37 s (bands at 14 k-points) on 16 vCPUs.", "r²SCAN+SOC single point with band energies (76 atoms, 18 k-points, with a search for the band edges over many further k-points): 2.3 min on 16 vCPUs (AMD EPYC).", "Together these used 99 vCPU-minutes.", "Of these, the runs added for a study of the band edges with spin–orbit coupling (methods run: r²SCAN, r²SCAN+SOC) used 79 vCPU-minutes.", "A calculation may also rest on runs that weren't added for it."]}}